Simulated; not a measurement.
{"formula": "CsPbI2Br", "space_group": "Pnma", "property": "an insulator's quasiparticle gap, as photoemission measures it", "method": {"name": "G₀W₀, starting from the crystal as relaxed in r²SCAN+rVV10", "program": "dft", "settings": {"start": "HSE06"}, "as_run": ["G₀W₀ from HSE06, by the DFT code, on the structure that r²SCAN+rVV10 relaxed in the DFT code, with the screening's full dependence on frequency and without spin–orbit coupling or phonons."], "by_quantity": ["band gap, least direct gap: G₀W₀ from HSE06"], "in_general": "One step of many-body perturbation theory corrects a starting functional's band edges for screened exchange and correlation. Excitons, phonons and spin–orbit coupling, which usually lower absorption edges, are left out. Started from r²SCAN it averaged 0.1 eV above 24 simple solids' measured gaps, and started from HSE06 0.3, scattering by 0.2. From r²SCAN, shallow filled d levels left gaps too narrow, by 1.4 eV in CuCl and 0.5 in ZnO, probably partly because our basis is incomplete. The DFT code calculates the quasiparticle levels. Our own scripts extrapolate them in plane waves and k-points, interpolate the corrections onto the crystal's denser bands, and for heavy atoms may estimate spin–orbit coupling from its effect in r²SCAN.", "caveats": ["The real perovskite has I and Br mixed. This is an ordered model of it."]}, "notes": ["G₀W₀ from HSE06, by the DFT code, on the structure that r²SCAN+rVV10 relaxed in the DFT code, with the screening's full dependence on frequency and without spin–orbit coupling or phonons."], "structure": {"cell": {"a": 8.96, "b": 11.59, "c": 8.555}, "sites": [["Cs", "4c", 0.0803, 0.25, 0.5038], ["Pb", "4a", 0, 0, 0], ["I", "8d", 0.2025, 0.5485, 0.6979], ["Br", "4c", 0.4802, 0.25, 0.5877]], "relaxed_in": "r²SCAN+rVV10", "starting_structure": "a guess, made by putting Br on a third of the I sites of the black orthorhombic CsPbI3 from the Crystallography Open Database"}, "values": {"band_gap_by_G₀W₀_from_HSE06_in_eV": 3.3, "least_direct_gap_by_G₀W₀_from_HSE06_in_eV": 3.3, "excess_of_the_least_direct_gap_over_the_band_gap_by_G₀W₀_from_HSE06_in_eV": 0}, "notes_on_the_results": {"notes": ["Band gap by G₀W₀: 3.30 eV, direct, at Γ.", "In HSE06, G₀W₀'s two edge states lie 2.39 eV apart. With bare exact exchange in place of HSE06's exchange and correlation they would lie 6.9 eV apart, so screening takes back 3.6 eV. The quasiparticles' weights Z are 0.80 at the top and 0.81 at the bottom.", "Convergence: 8 k-points, with the screening and the empty bands cut off at 100 eV, give an unconverged 3.07 eV. Extrapolating the mesh, from 4 and 8 points, changes that by +0.01 eV. Extrapolating the basis, by runs with harder PAW files and cutoffs of up to 260 eV on a coarser mesh, from r²SCAN, and by a remainder that is fitted to higher cutoffs in small cells, changes it by +0.22 eV. The numerical error is about ±0.06 eV, mostly from the basis.", "Spin–orbit coupling narrows r²SCAN's gap by 1.06 eV."], "on_the_method": {"caveats": ["The numerical error is about ±0.06 eV, mostly from the basis."], "uncertainty_of_the_calculation": {"band gap": "0.06 eV"}}}, "run_times": {"this_calculation": ["G₀W₀@HSE06 quasiparticle energies with their ground state (20 atoms, 4 k-points, 2,145 bands, 100 eV screening cutoff): 2.1 min on 16 vCPUs (AMD EPYC).", "G₀W₀@HSE06 quasiparticle energies with their ground state (20 atoms, 8 k-points, 2,145 bands, 100 eV screening cutoff): 1.8 min on 60 vCPUs (AMD EPYC).", "G₀W₀@r²SCAN quasiparticle energies with their ground state (20 atoms, 1 k-point, 2,145 bands, 100 eV screening cutoff): 51 s on 4 vCPUs (AMD EPYC).", "G₀W₀@r²SCAN quasiparticle energies with their ground state (20 atoms, 1 k-point, 2,334 bands, 105 eV screening cutoff): 1.8 min on 16 vCPUs (Intel Xeon).", "G₀W₀@r²SCAN quasiparticle energies with their ground state, 2 runs (20 atoms, 1 k-point): 2.3 min (4,440 bands, 165 eV screening cutoff) and 8.7 min (8,621 bands, 260 eV screening cutoff) on 60 vCPUs (AMD EPYC).", "r²SCAN+rVV10 single point with band energies (20 atoms, 18 k-points, bands at 1 k-point): 17 s on 4 vCPUs (AMD EPYC).", "r²SCAN single point (20 atoms, 18 k-points): 21 s on 4 vCPUs (AMD EPYC).", "r²SCAN single point (20 atoms, 54 k-points): 10 s on 16 vCPUs (AMD EPYC).", "r²SCAN single point with band energies (20 atoms, 18 k-points, bands at 47 k-points): 16 s on 16 vCPUs (AMD EPYC).", "r²SCAN single point with band energies (20 atoms, 18 k-points, bands at 4 k-points): 18 s on 4 vCPUs (AMD EPYC).", "r²SCAN+SOC single point with band energies (20 atoms, 18 k-points, with a search for the band edges over many further k-points): 36 s on 16 vCPUs (AMD EPYC).", "Together these used 14 vCPU-hours."]}}